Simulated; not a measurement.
{"formula": "Sr3CaAu", "space_group": "Cm", "property": "orbital make-up of the electronic states", "method": {"name": "r²SCAN, with Löwdin's projections of the states", "program": "our DFT code", "known_error": "In our tests on 61 crystals, our DFT code and VASP agreed within 0.05 eV on a centre and 1 point on a share nine times in ten, but another choice of orbitals often changes a share by 10 to 60% of itself, and typically moves a centre by 0.1 eV, or by 0.3 for an early metal's d and 0.7 for a metal's p."}, "notes": ["Our DFT code projects the states on free atoms' orbitals, made orthogonal by Löwdin's method, and our own script averages over energy, so counts and shares are approximate.", "The values leave out spin–orbit coupling.", "The remaining notes are on the crystal's structure and ground state.", "r²SCAN can give a metal moments that are too large, or that the real one lacks, and can choose the wrong order."], "caution": "Some of these results are doubtful; see the notes after them.", "values": {"filled_shells": null, "shares_at_the_fermi_level_percent": null}, "structure": {"cell": {"a": 13.967, "b": 4.213, "c": 16.278, "beta": 116.95}, "sites": [["Sr", "2a", 0, 0, 0], ["Sr", "2a", 0.0067, 0, 0.6164], ["Sr", "2a", 0.2124, 0, 0.4717], ["Sr", "2a", 0.3265, 0, 0.7416], ["Sr", "2a", 0.6687, 0, 0.8786], ["Sr", "2a", 0.6677, 0, 0.2428], ["Ca", "2a", 0.3505, 0, 0.1313], ["Ca", "2a", 0.46, 0, 0.3849], ["Au", "2a", 0.0026, 0, 0.2671], ["Au", "2a", 0.659, 0, 0.5887]], "relaxed_in": "r²SCAN", "starting_structure": "a calculated one from the Alexandria database"}, "ground_state": {"method": "r²SCAN", "program": "our DFT code", "energy_above_hull_meV_per_atom": 16, "magnetic_order": "ferromagnetic", "kind_of_order_is_decided_in_this_method": false}, "notes_on_the_results": {"notes": ["A run for this analysis departs from the ground state's: a moment differs by 0.18 μB. So one of the two isn't converged, or they are in different states. For that reason its figures, which follow, don't count as the crystal's values. Filled states per atom, of the shells that this analysis covers, with their centre, and in brackets their mean energies around the 10% and the 90% mark: Au 5d, 9.9 electrons at −4.77 eV (−4.92 to −4.63). Energies are from the Fermi level, and states are counted down to −12 eV. A shell may have gaps between its marks, and a little weight in a distant band can pull either one far out.", "A run for this analysis departs from the ground state's: a moment differs by 0.18 μB. So one of the two isn't converged, or they are in different states. For that reason its figures, which follow, don't count as the crystal's values. States at the Fermi level, per eV and per atom of each element: Sr 4d 0.834, Ca 3d 0.510 and Au 5d 0.027. So the states there are 57% Sr 4d, 12% Ca 3d, 1% Au 5d and 31% in other orbitals. The d shells of Sr and Ca are wide enough to take in part of their neighbours' states, so their shares can be too high. All the states, of both spins, per eV and atom: 0.876 at the Fermi level. Below it they average 0.765 over 0.3 eV and 0.611 over 1.5 eV, and above it 1.279 and 1.290. Within 1.5 eV of the Fermi level, and averaged over about 0.1 eV, that density is highest (1.56) at +1.15 eV. It is lowest (0.45) at −1.20 eV.", "The remaining notes are on the crystal's structure and ground state.", "The crystal's relaxation moved far from the starting structure.", "The magnetic order is undecided, since no order with opposed spins was tried."]}, "run_times": {"this_property": ["Our DFT code, r²SCAN single point with density of states, 4 runs (10 atoms, 9×9×9 k-mesh, 17×17×17 k-mesh for the density of states, spin-polarised): 29 to 43 min each on 16 vCPUs (AMD EPYC), summing to 2.5 h.", "Our DFT code, r²SCAN single point with density of states, 4 runs (10 atoms, 14×14×14 k-mesh, 17×17×17 k-mesh for the density of states, spin-polarised): 47 to 59 min each on 32 vCPUs (AMD EPYC), summing to 3.4 h.", "Our DFT code, r²SCAN single point with density of states, with its SCF unconverged, 2 runs (10 atoms, 14×14×14 k-mesh, 17×17×17 k-mesh for the density of states, spin-polarised): 37 to 46 min each on 32 vCPUs (AMD EPYC).", "Our DFT code, r²SCAN single point with density of states, out of memory, 2 runs (10 atoms, 14×14×14 k-mesh, 17×17×17 k-mesh for the density of states, spin-polarised): 6 to 7 s each on 32 vCPUs (AMD EPYC).", "Together these used 195 vCPU-hours.", "Of these, the runs added for the analysis of the shells (methods run: r²SCAN) used 95 vCPU-hours.", "Of these, the runs added for the analysis of the Fermi level (methods run: r²SCAN) used 101 vCPU-hours.", "A calculation may also rest on runs that weren't added for it."]}}